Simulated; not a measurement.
{"formula": "CdZnO2", "space_group": "Pmn2_1", "property": "Seebeck coefficient against doping and temperature", "of": {"carriers": "holes"}, "method": {"name": "Boltzmann equation at a constant relaxation time, on HSE06's bands with spin–orbit coupling, as our own script fitted them to its levels and r²SCAN's", "program": "The DFT code and BoltzTraP2 26.3.1", "known_error": "In our tests on 16 doped crystals with gaps under 1 eV in r²SCAN, it missed 66 measured coefficients by 20 μV/K in the median, and nine in ten by under 70."}, "notes": ["BoltzTraP2 interpolated the bands from 234 k-points that symmetry leaves distinct, and misses further points near the edges by about 2 meV.", "Each mass is that of one parabolic band with as many holes and the same conductivity or Seebeck coefficient.", "The values without an axis are for grains of all orientations side by side.", "While one sign of carrier conducts, the coefficient depends on how the relaxation time changes with energy, and not on its length. The second set of values has scattering in proportion to the density of states, which in doped crystals missed measurements by more, nearly always falling short, and sometimes had the wrong sign.", "Doping only moves the Fermi level in the static crystal's bands, which is crude at 10²¹ per cm³. Phonon drag and polarons are left out, and whether the crystal can be so doped or so heated isn't calculated.", "The remaining notes are on the crystal's structure and ground state.", "The gap of an oxide of Zn, Cd, In or tetravalent Sn in r²SCAN is often half the real one."], "caution": "Some of these results are doubtful; see the notes after them.", "values": {"net_doping_per_cm3": [1e+18, 1e+19, 1e+20, 1e+21], "seebeck_coefficient_microvolt_per_K": {"300 K": [657, 460, 270, 108], "600 K": [756, 557, 361, 174], "900 K": [805, 608, 410, 218]}, "seebeck_coefficient_with_scattering_by_density_of_states_microvolt_per_K": {"300 K": [556, 361, 190, 75], "600 K": [688, 490, 297, 130], "900 K": [684, 549, 353, 169]}, "seebeck_coefficient_by_axis_microvolt_per_K": {"a": {"300 K": [678, 480, 288, 116], "600 K": [770, 572, 375, 184], "900 K": [820, 622, 424, 231]}, "b": {"300 K": [647, 450, 260, 103], "600 K": [745, 547, 350, 165], "900 K": [793, 595, 398, 205]}, "c": {"300 K": [653, 456, 266, 107], "600 K": [754, 556, 359, 174], "900 K": [804, 607, 409, 217]}}, "conductivity_over_relaxation_time_1e18_per_ohm_m_s": {"300 K": [0.016, 0.16, 1.6, 16], "600 K": [0.016, 0.16, 1.6, 16], "900 K": [0.015, 0.15, 1.5, 15]}, "conductivity_over_relaxation_time_by_axis_1e18_per_ohm_m_s": {"a": {"300 K": [0.012, 0.12, 1.3, 15], "600 K": [0.014, 0.14, 1.4, 15], "900 K": [0.015, 0.15, 1.5, 15]}, "b": {"300 K": [0.019, 0.19, 1.9, 18], "600 K": [0.018, 0.18, 1.8, 17], "900 K": [0.016, 0.16, 1.6, 16]}, "c": {"300 K": [0.016, 0.16, 1.6, 16], "600 K": [0.015, 0.15, 1.5, 15], "900 K": [0.015, 0.15, 1.5, 15]}}, "undoped_seebeck_coefficient_microvolt_per_K": {"900 K": -617}, "undoped_seebeck_coefficient_with_scattering_by_density_of_states_microvolt_per_K": {"900 K": -790}, "undoped_seebeck_coefficient_by_axis_microvolt_per_K": {"a": {"900 K": -612}, "b": {"900 K": -616}, "c": {"900 K": -623}}, "undoped_conductivity_over_relaxation_time_1e18_per_ohm_m_s": {"900 K": 0.001}, "undoped_conductivity_over_relaxation_time_by_axis_1e18_per_ohm_m_s": {"a": {"900 K": 0.00098}, "b": {"900 K": 0.0011}, "c": {"900 K": 0.001}}, "undoped_carriers_of_each_sign_per_cm3": {"900 K": 7700000000000000.0}, "fermi_level_below_the_valence_band_top_eV": {"300 K": [-0.12, -0.06, 0.01, 0.11], "600 K": [-0.31, -0.19, -0.06, 0.08], "900 K": [-0.52, -0.34, -0.16, 0.05]}, "conductivity_mass_in_electron_masses": {"300 K": [1.8, 1.8, 1.8, 1.7], "600 K": [1.8, 1.8, 1.8, 1.8], "900 K": [1.8, 1.8, 1.8, 1.9]}, "seebeck_mass_in_electron_masses": {"300 K": [3.5, 3.6, 3.7, 4.0], "600 K": [3.8, 3.8, 3.8, 3.8], "900 K": [3.7, 3.8, 3.8, 3.7]}, "highest_power_factor_over_relaxation_time_1e10_W_per_m_K2_s": {"300 K": 19, "600 K": 48, "900 K": 72}, "doping_at_that_power_factor_per_cm3": {"300 K": 8e+20, "600 K": 1e+21, "900 K": 1e+21}, "seebeck_coefficient_at_that_power_factor_microvolt_per_K": {"300 K": 122, "600 K": 174, "900 K": 218}, "gap_of_these_bands_eV": 1.47}, "structure": {"cell": {"a": 3.366, "b": 6.925, "c": 4.734}, "sites": [["Cd", "2a", 0, 0.1399, 0], ["Zn", "2a", 0, 0.6143, 0.0076], ["O", "2a", 0, 0.3991, 0.7321], ["O", "2a", 0, 0.8571, 0.7968]], "relaxed_in": "r²SCAN", "starting_structure": "a calculated one from the Alexandria database"}, "ground_state": {"method": "r²SCAN", "program": "dft", "energy_above_hull_meV_per_atom": 66, "magnetic_order": "none"}, "notes_on_the_results": {"notes": ["The bands are r²SCAN's, corrected by a fit to HSE06's own levels at 62 k-points. Near the edges the fit misses a point that is left out of it by about 7 meV, on average.", "The bands have a gap of 1.47 eV, against a gap of 0.36 eV in r²SCAN with spin–orbit coupling.", "Within 0.3 eV of their top, the valence bands have maxima at Γ (one valley), at Γ (one valley, 0.02 eV lower) and at Γ (one valley, 0.04 eV lower).", "At 900 K and light doping, the undoped crystal's own electrons and holes shrink the second set's values, which then hang on the gap.", "The undoped values hang on the gap, and the coefficient above all on the assumption that electrons and holes have the same relaxation time. At 900 K they hold only for a perfect crystal, since a real one's defects can outnumber so few carriers. At 900 K the coefficient can be tens of μV/K off, since the sums count no state over 18 kT from the Fermi level. At 300 and 600 K the gap is too wide for the sums to give them.", "The highest power factor is sought among the dopings of 10¹⁷ to 10²¹ per cm³ that give the coefficient the carriers' own sign, and leave the Fermi level within 0.5 eV of the gap. At 600 and 900 K it is still rising at one of those limits.", "The remaining notes are on the crystal's structure and ground state.", "Another structure of this formula, one from Alexandria in space group Pna2_1, lies 25 meV per atom below the crystal."]}, "run_times": {"this_property": ["r²SCAN+SOC single point with band energies, 7 runs (8 atoms, 168 k-points): from 10 s (bands at 21 k-points) to 26 s (bands at 127 k-points) on 16 vCPUs (AMD EPYC), summing to 99 s.", "Gaussian-process model of a hybrid's correction to the bands, 3 runs: 2 s each on 4 vCPUs (AMD EPYC), summing to 6 s.", "HSE06+SOC single point with band energies, 2 runs (8 atoms, 32 k-points, light settings): 68 s (bands at 20 k-points) and 72 s (bands at 28 k-points) on 16 vCPUs (AMD EPYC).", "BoltzTraP2, band interpolation and Boltzmann transport (8 atoms, 18 bands, 234 irreducible k-points): 20 s on 4 vCPUs (AMD EPYC).", "BoltzTraP2, band interpolation and search for valleys (8 atoms, 18 bands, 234 irreducible k-points): 16 s on 4 vCPUs (AMD EPYC).", "Together these used 67 vCPU-minutes."]}}